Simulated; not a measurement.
{"property": "core-level binding energies and their shifts (XPS)", "surface": "dried amorphous SiO₂, with strained, exposed Si and 1.4 free OH per nm²", "species": "tBuCOOH (pivalic acid), after a reaction on the surface. It is split into C5H9O2 (bonded to the surface's Si) and H (bonded to the surface's O). Within the adsorbate 1 O–H bond opened. Within the slab 1 Si–O bond opened.", "structure_from": "r²SCAN+rVV10 in our DFT code relaxed it, after a search with a learned potential. That search was for the whole adsorbate and met this product on the way, so other products may lie lower, and the barrier to it wasn't calculated.", "series": ["Core levels of the products of the adsorption of the carboxylic acids, RCOOH, on dried amorphous SiO₂, with strained, exposed Si and 1.4 free OH per nm², changing the group R", "Core levels of the products of the adsorption of tBuCOOH on amorphous SiO₂, changing how the surface is ended"], "slab": "The slab was cut from a glass that the learned potential PET-MAD-S 1.6 quenched from the melt, and that r²SCAN+rVV10 relaxed to zero stress. Its lower part is held, and the cut bonds there are capped with H or OH. That potential chose which silanols to condense, and annealed the top, and r²SCAN+rVV10 then chose among several forms. Here its cell has 60 O, 29 Si, 18 H and 5 C in all, on 1.45 nm², which makes 0.69 of the added species per nm². This is one patch of 1.5 nm² of one glass, whose sites differ from each other and from other patches'. It has strained small rings, and hollows about 5 Å deep. Its two silanols are a vicinal pair, with no hydrogen bond. One top Si is strongly flattened, and may be unusually reactive. The clean face is metastable, as a rearranged form of a slab of 95 atoms lies about 2.4 eV lower in r²SCAN+rVV10.", "definition": "A binding energy is the energy that takes one electron out of that atom's core shell, with the other electrons relaxed and the nuclei held, as in the main line of an X-ray photoelectron spectrum (XPS). It counts from the clean face's vacuum level, with the substrate's own lines held where they are on the clean face, as spectra are aligned in practice. A measured spectrum counts from the sample's Fermi level, and so lies several eV lower, so it's the distances between the lines here, the substrate's included, that compare with one. A shift is this line less the other, so that a positive one is a higher binding energy. Its initial-state part is the change in the depth of the shell's Kohn–Sham level without a hole, and its final-state part is the rest, which is negative where the hole is better screened. Satellites, multiplets and vibrations are left out.", "method": "Plane-wave PAW DFT in VASP 6.6.1, in r²SCAN, HSE06 and PBEsol, all on that one structure, with a cutoff of 450 eV, real-space projectors, Gaussian smearing of 0.05 eV, the Γ point, and the Coulomb kernel cut off across the vacuum. The PAW files are O, Si_GW, H and C. Each energy is the difference of two self-consistent total energies, with and without the hole (ΔSCF). The hole is spherical and has no spin, and the rest of the core is frozen. The runs have no spin. The electron leaves the slab. Our own classical correction turns the thin slab, with a hole in every cell, into a thick solid with one hole. It treats the hole as a charge in a layered dielectric (after Komsa and Pasquarello, Phys. Rev. Lett. 110, 095505, 2013), whose permittivity is the slab's own answer to a field in r²SCAN. With a hole the bands' fillings are held, with few or no empty bands, so VASP's warnings of too few bands and of their order are expected. The energy is minimised until a step gains under 3 meV, or for at most 16 steps (twice, if those still gain over 30), in PBEsol from the ground state's orbitals, and then in each other functional from the last one's. That aims at the state which grows out of the ground state, though where the hole pulls an empty level down, electrons can drift into it. Charges are Bader's, from critic2, and count the hole's own. They're only a rough guide to a shift, since a hole makes its atom's basin swell, and the border between two atoms of one element moves easily. So a species' gain of Bader electrons overstates what the hole draws from the slab, most of all where its atom is bonded to the surface. A bond here is a distance within about 0.4 Å of the sum of two covalent radii.", "scale": "The calculation gives only differences, so each functional is made to match one measured line of each element, which no shift depends on: O 1s at 539.9 eV in H2O gas (as given by Ozaki et al., 2016); C 1s at 290.84 eV in CH4 gas (as given by Wang and Chong, 2025); Si 2p3/2 at 107.1 eV in SiH4 gas (our estimate from the 107.3 eV that Ozaki et al., 2016 give for Si 2p, which we take for the doublet's centre).", "known_errors": "Our lab check was on OH, water and small molecules on oxides, half of them on TiO₂. r²SCAN missed 14 measured shifts between two lines of one element in one sample by 0.30 eV on average, or 11% of their mean size (HSE06 by 0.31 eV and PBEsol by 0.29 eV), and by 1.1 at most, and had the right sign in 14 of the 14 of 0.2 eV or more. It missed 4 distances between lines of unlike elements by 0.34 eV on average, or 0.16% (HSE06 by 0.26 eV and PBEsol by 0.53 eV), and by 0.5 at most. That met our own marks. It had no case like this one, with such a species on this sort of substrate, so these values' errors may be larger. On the molecules by which we chose the PAW files, r²SCAN's shifts differed on average from those of all-electron PySCF, whose whole core relaxes, by 0.03 eV for O (2%; 8 molecules; 0.05 eV in the final-state part alone), 0.05 eV for C (1%; 10 molecules; 0.03 eV in the final-state part alone) and 0.18 eV for Si (7%; 6 molecules; 0.11 eV in the final-state part alone). In tests on a few insulators and semiconductors, a line moved by 0.03 eV on average and 0.16 at most with the holes twice as far apart, at the same coverage (21 holes, in PBEsol); by 0.03 eV on average and 0.10 at most with a thicker slab (9 holes, in PBEsol); by 0.01 eV on average and 0.08 at most with a finer k-mesh (15 holes, in PBEsol); by 0.03 eV on average and 0.13 at most with a cutoff of 600 eV and exact projectors (9 holes, in r²SCAN). Between our thin slabs of one compound, the distance of the substrate's own lines from each other varies by up to about 0.4 eV (0.7 in SrTiO₃). No shift of a surface species from a free molecule was checked against measurements, and such a one also has the error of the face's vacuum level. The lines are for this coverage, and include the field of the species in the other cells. In three PBEsol tests outside metals, a quarter of the coverage moved a line by 0.14 to 0.37 eV, or 14 to 27% of the species' change to the vacuum level. A line also depends on its structure: bonds 0.02 Å shorter moved one molecule's Hf 4f by 0.22 eV.", "substrate": {"about": "Its own lines are of a hole on one atom near the clean slab's middle, which is only 5 Å under its outermost atoms, moved by their initial-state shifts to the mean of that element's atoms there.", "binding_energy_eV": {"Si 2p3/2": {"r²SCAN": 108.81, "HSE06": 108.85, "PBEsol": 108.57}, "O 1s": {"r²SCAN": 538.17, "HSE06": 538.16, "PBEsol": 538.18}}, "standard_deviation_of_those_atoms'_levels_in_r²SCAN_eV": {"Si": 0.18, "O": 0.16}, "electronic_permittivity_in_the_slab's_middle_in_r²SCAN": 2.3, "change_of_the_vacuum_level_from_the_clean_face's_in_r²SCAN_eV": -0.41}, "lines": [{"line": "O 1s", "atom": "O1", "which_is": "O in C5H9O2, bonded to C, and to Si of the surface", "atoms_like_it_with_itself": 1, "bond_lengths_ang": {"C": [1.35], "surface Si": [1.66]}, "height_over_the_clean_face's_outermost_heavy_atom_ang": -0.1, "binding_energy_eV": {"r²SCAN": 539.02, "HSE06": 539.04, "PBEsol": 539.03}, "shifts": [{"from": "the substrate's own line", "eV": {"r²SCAN": 0.86, "HSE06": 0.88, "PBEsol": 0.86}, "initial-state_part_in_r²SCAN_eV": 0.97, "final-state_part_in_r²SCAN_eV": -0.11}, {"from": "free tBuCOOH's O bonded to C", "eV": {"HSE06": 1.2, "PBEsol": 1.12}, "initial-state_part_in_r²SCAN_eV": 2.12, "final-state_part_in_r²SCAN_eV": -0.93}], "in_r²SCAN": {"bader_charge_without_and_with_the_hole_e": [-1.38, -0.79], "species'_gain_of_bader_electrons_with_the_hole": 0.14, "correction_for_the_hole's_images_already_included_eV": 2.38}}, {"line": "C 1s", "atom": "C2", "which_is": "C in C5H9O2, bonded to 2 O and C", "atoms_like_it_with_itself": 1, "bond_lengths_ang": {"O": [1.21, 1.35], "C": [1.51]}, "height_over_the_clean_face's_outermost_heavy_atom_ang": 0.9, "doubt": "Its energy was slow to settle, probably as electrons drifted into a level that the hole pulls down. So every functional's value may include some or all of that transfer, and a measured line may be split, or lie higher. ", "binding_energy_eV": {"r²SCAN": 294.75, "HSE06": 295.03, "PBEsol": 294.61}, "shifts": [{"from": "free tBuCOOH's C bonded to 2 O and C", "eV": {"r²SCAN": 0.17, "HSE06": 0.2, "PBEsol": 0.11}, "initial-state_part_in_r²SCAN_eV": 1.14, "final-state_part_in_r²SCAN_eV": -0.97}], "in_r²SCAN": {"bader_charge_without_and_with_the_hole_e": [1.55, 0.49], "species'_gain_of_bader_electrons_with_the_hole": 0.12, "correction_for_the_hole's_images_already_included_eV": 2.45}}, {"line": "O 1s", "atom": "O3", "which_is": "O in C5H9O2, bonded to C", "atoms_like_it_with_itself": 1, "bond_lengths_ang": {"C": [1.21]}, "hydrogen_bonds": ["accepted from O, 2.01 Å from the H"], "height_over_the_clean_face's_outermost_heavy_atom_ang": 0.8, "binding_energy_eV": {"r²SCAN": 538.03, "HSE06": 538.03, "PBEsol": 538.06}, "shifts": [{"from": "the substrate's own line", "eV": {"r²SCAN": -0.14, "HSE06": -0.13, "PBEsol": -0.11}, "initial-state_part_in_r²SCAN_eV": -0.01, "final-state_part_in_r²SCAN_eV": -0.13}, {"from": "free tBuCOOH's O bonded to C", "eV": {"r²SCAN": 0.19, "HSE06": 0.19, "PBEsol": 0.15}, "initial-state_part_in_r²SCAN_eV": 1.14, "final-state_part_in_r²SCAN_eV": -0.95}], "in_r²SCAN": {"bader_charge_without_and_with_the_hole_e": [-1.21, -0.69], "species'_gain_of_bader_electrons_with_the_hole": 0.09, "correction_for_the_hole's_images_already_included_eV": 2.44}}, {"line": "C 1s", "atom": "C4", "which_is": "C in C5H9O2, bonded to 3 H and C", "atoms_like_it_with_itself": 3, "bond_lengths_ang": {"H": [1.09, 1.09, 1.09], "C": [1.53]}, "height_over_the_clean_face's_outermost_heavy_atom_ang": 2.4, "binding_energy_eV": {"r²SCAN": 290.71, "HSE06": 290.75, "PBEsol": 290.7}, "shifts": [{"from": "free tBuCOOH's C bonded to 3 H and C (the mean of 3 such atoms, at 290.60 eV in r²SCAN, which lie from 290.44 to 290.69)", "eV": {"r²SCAN": 0.11, "HSE06": 0.11, "PBEsol": 0.08}, "initial-state_part_in_r²SCAN_eV": 0.63, "final-state_part_in_r²SCAN_eV": -0.52}], "in_r²SCAN": {"bader_charge_without_and_with_the_hole_e": [0.02, -1.07], "species'_gain_of_bader_electrons_with_the_hole": 0.05, "range_of_the_like_atoms'_initial-state_shifts_from_this_one_eV": [-0.17, 0.09], "correction_for_the_hole's_images_already_included_eV": 2.58}}, {"line": "C 1s", "atom": "C5", "which_is": "C in C5H9O2, bonded to 4 C", "atoms_like_it_with_itself": 1, "bond_lengths_ang": {"C": [1.51, 1.53, 1.53, 1.54]}, "height_over_the_clean_face's_outermost_heavy_atom_ang": 2.0, "binding_energy_eV": {"r²SCAN": 291.36, "HSE06": 291.45, "PBEsol": 291.45}, "shifts": [{"from": "free tBuCOOH's C bonded to 4 C", "eV": {"r²SCAN": 0.06, "HSE06": 0.07, "PBEsol": 0.03}, "initial-state_part_in_r²SCAN_eV": 0.69, "final-state_part_in_r²SCAN_eV": -0.63}], "in_r²SCAN": {"bader_charge_without_and_with_the_hole_e": [0.08, -0.98], "species'_gain_of_bader_electrons_with_the_hole": 0.07, "correction_for_the_hole's_images_already_included_eV": 2.55}}, {"line": "Si 2p3/2", "atom": "Si6", "which_is": "surface Si bonded to 3 O, and to O of the species", "atoms_like_it_with_itself": 1, "bond_lengths_ang": {"O": [1.61, 1.61, 1.62], "species O": [1.66]}, "height_over_the_clean_face's_outermost_heavy_atom_ang": -1.5, "binding_energy_eV": {"r²SCAN": 109.11, "HSE06": 109.17, "PBEsol": 108.86}, "shifts": [{"from": "the substrate's own line", "eV": {"r²SCAN": 0.3, "HSE06": 0.32, "PBEsol": 0.29}, "initial-state_part_in_r²SCAN_eV": 0.31, "final-state_part_in_r²SCAN_eV": -0.01}], "in_r²SCAN": {"bader_charge_without_and_with_the_hole_e": [3.23, 3.48], "correction_for_the_hole's_images_already_included_eV": 2.24}}, {"line": "O 1s", "atom": "O7", "which_is": "surface O bonded to H and Si", "atoms_like_it_with_itself": 1, "bond_lengths_ang": {"H": [0.97], "Si": [1.61]}, "hydrogen_bonds": ["donated to O, 2.01 Å from the H"], "height_over_the_clean_face's_outermost_heavy_atom_ang": -0.8, "binding_energy_eV": {"r²SCAN": 538.0, "HSE06": 537.99, "PBEsol": 537.97}, "shifts": [{"from": "the substrate's own line", "eV": {"r²SCAN": -0.17, "HSE06": -0.17, "PBEsol": -0.21}, "initial-state_part_in_r²SCAN_eV": -0.58, "final-state_part_in_r²SCAN_eV": 0.41}], "in_r²SCAN": {"bader_charge_without_and_with_the_hole_e": [-1.49, -0.87], "correction_for_the_hole's_images_already_included_eV": 2.27}}], "agreement_of_the_functionals": {"shifts_whose_sign_they_agree_on": 7, "shifts_whose_sign_they_disagree_on": 0, "other_shifts_within_0.1_eV_of_zero_in_one_or_more": 2, "their_mean_span": "0.04 eV, or 13% of the shifts' mean size"}, "clean_face's_top_atoms'_binding_energies_in_r²SCAN_eV": ["O bonded to H and Si, 0.3 Å deep: 538.64", "Si bonded to 4 O, 1.1 Å deep: 109.34", "O bonded to 2 Si, 1.6 Å deep: 537.91"], "structure": {"about": "In Å, with z along the outward normal. The atoms with lines are numbered, and the rest of the species and the slab's nearest atoms follow.", "cell_ang": [[12.048, 0.0, 0.0], [-0.184, 12.041, 0.0], [0.0, 0.0, 24.0]], "atoms": ["O1 0.00 0.00 0.00", "C2 -0.39 -0.83 1.00", "O3 -1.43 -1.44 0.93", "C4 1.23 0.40 2.46", "C5 0.64 -0.96 2.10", "Si6 -0.86 -0.11 -1.42", "O7 -3.83 -2.13 -0.65", "C -0.01 -1.62 3.32", "C 1.74 -1.88 1.53", "H -0.43 -2.59 3.06", "H -0.81 -0.99 3.72", "H 0.74 -1.76 4.10", "H 2.51 -2.02 2.29", "H 1.34 -2.86 1.27", "H 2.20 -1.43 0.65", "H 0.45 1.10 2.80", "H 1.94 0.28 3.28", "H 1.75 0.85 1.62", "H -3.07 -1.76 -0.18", "O -0.21 0.98 -2.41", "Si -4.99 -1.20 -1.28", "O -2.36 0.41 -1.16", "O -0.63 -1.62 -1.98", "O -6.41 -1.89 -0.85", "O -4.97 -1.33 -2.95", "O -4.83 0.37 -0.76", "O 3.46 -3.58 -0.93", "Si -0.52 1.44 -3.93", "Si 0.43 -2.36 -2.97", "H 0.79 3.22 -0.07", "O 1.10 -5.37 -0.51", "Si -3.64 1.42 -1.24", "O -2.94 -0.12 -3.88", "O -2.87 -2.75 -3.67", "O 1.41 -1.21 -3.51", "Si 2.22 -4.56 -1.42", "Si -3.78 -1.49 -4.06", "O -0.63 0.14 -4.89", "O -8.25 -1.45 -2.54"]}, "run_times": ["the ground state of a slab in VASP, in PBEsol and then r²SCAN and then HSE06, with its answer to a field (112 atoms): 913 s on 16 vCPUs (AMD EPYC).", "a core hole of a slab in VASP, in PBEsol and then r²SCAN and then HSE06, 7 runs (112 atoms): 453 to 761 s each on 16 vCPUs (AMD EPYC, Intel Xeon)."]}